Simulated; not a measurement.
{"formula": "EuGa", "space_group": "C2/m", "property": "Bader charges", "method": {"name": "r²SCAN, with Bader's analysis of the density", "program": "our DFT code", "known_error": "In our tests on over 100 crystals, our DFT code's and VASP's mean charges of an element differed by 0.01 e in the median, and by about 0.3 e at most, in perchlorates, where our DFT code's match a calculation with all the electrons."}, "notes": ["A Bader charge is not an oxidation state: in a salt it's usually smaller, and in an alloy it also counts how the atoms share the space.", "Our own script averages the atoms' charges, and gives any maximum of the density on a bond between two like atoms of a non-metal or metalloid to those atoms.", "Electrons between the atoms, as in an electride, count as an atom's unless the density has a maximum there.", "The remaining notes are on the crystal's structure and ground state.", "r²SCAN puts Eu's filled 4f levels too high, which narrows the gap of a compound of divalent Eu or closes it, and its volume can be 5% too small.", "r²SCAN can choose the wrong magnetic order in a metal."], "caution": "The crystal's structure or ground state is in some doubt; see the notes after the results.", "values": {"mean_charges_e": {"Eu": 1.13, "Ga": -1.13}, "mean_basin_volumes_Å3": {"Eu": 22.5, "Ga": 29.2}}, "structure": {"cell": {"a": 10.698, "b": 6.975, "c": 5.624, "beta": 100.01}, "sites": [["Eu", "4i", 0.1192, 0, 0.2505], ["Eu", "4i", 0.3303, 0, 0.8107], ["Ga", "8j", 0.0946, 0.3078, 0.6818]], "relaxed_in": "r²SCAN", "starting_structure": "a measured one from the Crystallography Open Database"}, "ground_state": {"method": "r²SCAN", "program": "our DFT code", "energy_above_hull_meV_per_atom": 0, "magnetic_order": "antiferromagnetic"}, "notes_on_the_results": {"notes": ["The remaining notes are on the crystal's structure and ground state.", "Its volume ends 6% smaller than in the measured structure from which it began, which is beyond the usual error.", "The crystal's relaxation began in space group P-1 with 8 atoms in the primitive cell, and ended within 0.03 Å of the higher symmetry of space group C2/m."]}, "run_times": {"this_property": ["Our DFT code, r²SCAN single point with Bader charges (16 atoms, 224 k-points, spin-polarised): 1.8 min on 16 vCPUs (AMD EPYC)."]}}